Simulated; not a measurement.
{"formula": "VB2", "space_group": "P6/mmm", "property": "relaxed structure and ground state", "method": {"name": "optB86b-vdW", "program": "VASP 6.6.1", "in_general": "The crystal is relaxed with density functional theory in VASP, a plane-wave PAW code, using optB86b-vdW, a nonlocal van der Waals functional, with spin. DFT starts from a learned potential's guess (PET-MAD or PET-OMat) where that lies near the starting structure, and from the starting structure too where the guess goes far. A few collinear magnetic orders are tried wherever a moment survives, and the relaxation keeps the starting symmetry unless such an order lowers it. All this is at 0 K, for perfectly ordered crystals, without zero-point energy, spin–orbit coupling or a Hubbard U. VASP gives the energies, forces and stresses, and our own optimiser moves the atoms and the cell, with the stress corrected for the finite cutoff."}, "values": {"volume_Å3_per_atom": 7.8, "density_g_per_cm3": 5.15, "formation_energy_eV_per_atom": -0.756, "band_gap_eV": 0.0, "magnetic_order": "none"}, "structure": {"cell": {"a": 2.991, "c": 3.019}, "sites": [["V", "1a", 0, 0, 0], ["B", "2d", "1/3", "2/3", 0.5]], "relaxed_in": "optB86b-vdW", "starting_structure": "a measured one from the Crystallography Open Database", "before_relaxation": {"space_group": "P6/mmm", "cell": {"a": 2.998, "c": 3.056}, "sites": [["V", "1a", 0, 0, 0], ["B", "2d", "1/3", "2/3", 0.5]]}}, "measured": ["Measured at 295 K: a = 2.998 Å and c = 3.056 Å (Terlan et al., Acta Crystallographica B, 2015; COD 2107290). The relaxed volume is 1.7% smaller."], "notes_on_the_results": {"notes": ["Relaxed VB₂: space group P6/mmm, 3 atoms in the primitive cell, 7.80 Å³ per atom, 5.15 g/cm³", "Neighbours: V has 12 B at 2.29 Å and 8 V (6 at 2.99 and 2 at 3.02 Å). B has 3 B at 1.73 Å and 6 V at 2.29 Å.", "Formation energy: −0.756 eV per atom, from bcc V (space group Im-3m) and α-rhombohedral B (space group R-3m).", "Magnetism: no moments. No lower state came from starting with parallel or opposed spins.", "Band gap (optB86b-vdW): none, so it is a metal. The density of states at the Fermi level, averaged over about 0.1 eV, is 0.42 per eV per atom."]}, "run_times": {"this_calculation": ["VASP, optB86b-vdW single point, 11 runs (light settings): from 12 s (3 atoms, 11×11×11 k-mesh) to 54 s (6 atoms, 648 k-points, spin-polarised) on 16 vCPUs, summing to 4.0 min.", "The learned potential PET-OMat, finite-difference Hessian to precondition DFT's relaxation, 2 runs (3 atoms): 11 s each on 4 vCPUs (AMD EPYC).", "VASP, optB86b-vdW relaxation, 2 runs (3 atoms, 3 steps): 37 s (10×10×10 k-mesh) and 76 s (18×18×18 k-mesh) on 16 vCPUs (AMD EPYC).", "VASP, optB86b-vdW single point with band energies (3 atoms, 13×13×13 k-mesh, bands at 340 k-points): 22 s on 16 vCPUs (AMD EPYC).", "Together these used 1.7 vCPU-hours."]}}